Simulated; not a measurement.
{"formula": "ScCu2Zn2Ga2", "space_group": "C2/m", "property": "optical response and colour of a metal", "method": {"name": "r²SCAN", "program": "dft", "known_error": "In our tests on 21 metals, its reflectance near 633 nm missed the measured one by 4 percentage points in the median, but by 19 to 28 in copper, TiN and AuAl₂, and in an earlier test by 38 in VN."}, "notes": ["The spectrum is that of independent particles, without local fields or spin–orbit coupling. The free electrons' damping isn't calculated, but taken as 0.1 eV. The transitions between bands are smeared by 0.1 eV, and their lifetimes, which would smooth peaks and dips, are left out.", "A reflectance is a flat surface's at normal incidence, and the colour is that of its mirror reflection in daylight. They and ε are means over polarisations. The film is free-standing and has that mean ε, and the sunlight is AM1.5G. The sphere is far smaller than the wavelength, and a value for a range is a mean over photon energy.", "r²SCAN puts the filled d bands of Cu too high, so any transitions from them begin too low, in a true metal by some tenths of an eV.", "The lowest plasmon is taken as the first energy at which ε₁ rises through zero with an ε₂ under 2, or under 5 if that zero is sharp. The strongest peak of energy loss can lie far higher. Over 8 eV ε₁ often grazes zero, so the plasmon can be many eV wide, and another zero could have counted. Its energy hasn't been tested against measurement."], "values": {"unscreened_plasma_energy_of_free_electrons_eV": 5.2, "least_unscreened_plasma_energy_over_polarisations_eV": 4.63, "polarisation_of_plasmon_and_onset": "in the direction in which the crystal conducts best", "lowest_plasmon_eV": 14.13, "interband_onset_eV": null, "reflectance_percent": {"450 nm": 55, "550 nm": 57, "633 nm": 59, "650 nm": 59}, "permittivity_at_633_nm": {"ε1": -4.8, "ε2": 21}, "interband_ε2": {"0.5 eV": 71, "0.75 eV": 43, "1 eV": 34, "1.25 eV": 31, "1.5 eV": 27, "2 eV": 20, "3 eV": 15, "5 eV": 8.5}, "plasmonic_quality_−ε1/ε2_at_633_nm": 0.23, "colour_CIELAB": {"L*": 80, "a*": 2, "b*": 3, "C*": 3}, "sunlight_absorbed_by_an_opaque_piece_percent": 35, "daylight_through_a_10_nm_film_percent": 23, "width_of_hyperbolic_range_eV": 0.0, "absorption_of_a_small_sphere_in_water_um2_per_um3": {"400 to 700 nm": 16, "700 to 1350 nm": 4.4}, "mean_interband_ε2_from_800_to_2500_nm": 38}, "structure": {"cell": {"a": 7.716, "b": 4.008, "c": 6.983, "beta": 101.97}, "sites": [["Sc", "2a", 0, 0, 0], ["Cu", "4i", 0.1252, 0, 0.4183], ["Zn", "4i", 0.412, 0, 0.3086], ["Ga", "4i", 0.2868, 0, 0.7797]], "relaxed_in": "r²SCAN", "starting_structure": "a calculated one from the Alexandria database"}, "ground_state": {"method": "r²SCAN", "program": "dft", "energy_above_hull_meV_per_atom": 101, "magnetic_order": "none"}, "notes_on_the_results": {"notes": ["The free electrons' plasma energy is 5.20 eV (5.5 along b, 5.4 nearly perpendicular to the ab plane and 4.6 at 5° from a). The plasmon is given for light polarised in the direction in which the crystal conducts best. That polarisation's ε₁ first rises through zero at 3.05 eV, but with an ε₂ of 15 that is too damped to count as a plasmon. The lowest zero that is sharp, or has little loss, is the plasmon at 14.13 eV.", "For light polarised in the direction in which the crystal conducts best, the ε₂ of the transitions between bands is already over 1 at 0.3 eV, the lowest energy that is looked at, so no onset is given. A clear window, in which it stays under 1 just above the plasmon, is looked for only where the plasmon lies under 5 eV.", "At 633 nm, depending on the polarisation, the reflectance runs from 54 to 62%, a contrast of 8 points.", "The absorption of a small sphere of it in water has no strong, clear peak between 0.5 and 5 eV, but rises to 60 μm² per μm³ by 5 eV. The sphere's plasmon needs ε₁ near −3.5 and a small ε₂.", "From 0.89 eV to 1.49 eV, ε₁ is negative for one polarisation and positive for another. But to count as hyperbolic it has to be larger in size than ε₂ in both, and no such range is 0.05 eV wide. Within that stretch it comes nearest at 1.13 eV, where ε is −34 + 29i at 3° from c and 9.2 + 39i nearly perpendicular to the bc plane."]}, "run_times": {"this_property": ["r²SCAN single point with independent-particle optics (7 atoms, 576 k-points, 288-point k-mesh for the optics, 89 bands, k·p interpolation between the k-points): 85 s on 4 vCPUs (AMD EPYC)."]}}